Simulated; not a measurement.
{"formula": "CaPt6B4", "space_group": "P-3m1", "property": "electric field gradients and quadrupole couplings", "method": {"name": "r²SCAN", "program": "dft", "known_error": "These runs use's own PAW data, which differ from the ground state's."}, "notes": ["The gradients are for atoms at rest. Vzz is the tensor's principal value of largest size. A coupling is the size of eQVzz/h, for the isotope's tabulated quadrupole moment Q (Stone, IAEA, INDC(NDS)-0833, 2021). A site's number counts its element's sites in the structure's order.", "Spin–orbit coupling is left out, which can move the gradients at and beside Pt. In our tests it moved some heavy elements' by next to nothing, and Bi's in Bi₂Se₃ by over half.", "We haven't compared a gradient at Pt with measurement, so the known error doesn't cover it."], "caution": "Some of these results are doubtful; see the notes after them.", "values": {"sites": {"Ca": {"Vzz_1e21_V_per_m2": 2.62, "asymmetry": 0.0, "isotope": "43Ca", "quadrupole_coupling_size_MHz": 2.59, "highest_NQR_line_MHz": 0.554}, "Pt": {"Vzz_1e21_V_per_m2": 26.5, "asymmetry": 0.18, "Vzz_axis": "at right angles to c"}, "B1": {"Vzz_1e21_V_per_m2": 0.31, "asymmetry": 0.0, "isotope": "11B", "quadrupole_coupling_size_MHz": 0.308, "highest_NQR_line_MHz": 0.154}, "B2": {"Vzz_1e21_V_per_m2": 0.36, "asymmetry": 0.0, "isotope": "11B", "quadrupole_coupling_size_MHz": 0.352, "highest_NQR_line_MHz": 0.176}}}, "structure": {"cell": {"a": 6.09, "c": 5.302}, "sites": [["Ca", "1a", 0, 0, 0], ["Pt", "6i", 0.4833, 0.5167, 0.2504], ["B", "2d", "1/3", "2/3", 0.5694], ["B", "2d", "1/3", "2/3", 0.9283]], "relaxed_in": "r²SCAN", "starting_structure": "a calculated one from the Materials Project"}, "ground_state": {"method": "r²SCAN", "program": "dft", "energy_above_hull_meV_per_atom": 84, "magnetic_order": "none"}, "notes_on_the_results": {"notes": ["At Pt, a coarser mesh of k-points changes the gradient by 5%.", "By Löwdin's projections in the DFT code, Pt's d orbitals hold 8.85 electrons, and dxy + dx²−y² − (dxz + dyz)/2 − dz² is −0.44, with z along the axis of Vzz. These counts move charge from anions to cations, so they compare only between sites with like neighbours, and to about 0.03 electron. A positive imbalance makes Vzz more positive, but uneven p orbitals, which aren't counted, often outweigh it.", "The gradient at Pt is what is left of large parts that cancel.", "At Ca, B1 and B2, a coarser mesh of k-points may change the gradient by up to a quarter, or by 0.04 × 10²¹ V/m² where it is small."]}, "run_times": {"this_property": ["r²SCAN single point with electric field gradients (11 atoms, 1,296 k-points): 39 s on 4 vCPUs (Intel Xeon).", "r²SCAN single point with electric field gradients on a coarser k-mesh as a check (11 atoms, 640 k-points): 38 s on 4 vCPUs (Intel Xeon).", "r²SCAN single point (11 atoms, 640 k-points): 30 s on 4 vCPUs (Intel Xeon).", "Together these used 7.1 vCPU-minutes."]}}